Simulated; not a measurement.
{"material": "A free film of monoclinic (P2₁/c) ZrO2 with (111) faces, 5 layers of cations thick, at its crystal's own lattice, with 1 × (H2O taken up) on each face of the cell", "series": ["A free film of monoclinic (P2₁/c) ZrO2 with (111) faces, 5 layers of cations thick, at its crystal's own lattice, with both faces ended alike. What changes is the ending.", "A free film of a compound in the phase monoclinic (P2₁/c) with (111) faces, 5 layers of cations thick, at its crystal's own lattice, with 1 × (H2O taken up) on each face of the cell. What changes is the compound.", "A free film of ZrO2 with faces that come from the fluorite cube's {111}, 5 layers of cations thick, at its crystal's own lattice, with 1 × (H2O taken up) on each face of the cell. What changes is the phase and its face.", "A free film of monoclinic (P2₁/c) ZrO2 with (111) faces, 5 layers of cations thick, at its crystal's own lattice, with n × (H2O taken up) on each face of the cell. What changes is the number n."], "method": "Plane-wave PAW DFT in VASP 6.6.1, with static nuclei and a 600 eV cutoff, on a neutral periodic film of Zr20O42H4 with 14 Å of vacuum and a dipole correction. It was cut from the crystal's r²SCAN+rVV10 structure (indexed on a cell of 5.130, 5.234 and 5.291 Å at 90.0°, 99.1° and 90.0°), with a face of 7.328 × 7.442 Å at 115.0°. Energies are on a 1×2 k-mesh that is shifted off Γ. Levels are on a 2×2 one with Γ, which can miss a band's edge, and so are HSE06's energies, as differences from r²SCAN+rVV10's. One-shot HSE06 is HSE06's energy and levels on r²SCAN+rVV10's orbitals, without self-consistency. There is no vibrational energy, substrate or electrode. The learned potential PET-MAD, with an electrostatic term of ours, relaxed 453 arrangements of a face on 1 cut of the crystal, with the inside held, and then 48 whole films. With its steps, r²SCAN+rVV10 relaxed 3 structures, and this is the lowest that keeps the phase. The others ended +0.13 and +0.22 eV from it. No larger cell was searched, and no other phase unless the film fell into it. Every atom was free, with no symmetry. The other functionals' values are single points on that structure and on its crystal's. By our own marks, a film keeps its phase if at most a twentieth of its middle layers' bonds break, as few are new, and as vectors they lie within 0.42 Å of the crystal's on average. A bond that moves by over 1.2 Å counts as broken.", "known_errors": ["r²SCAN+rVV10's adsorption energies of water, with no vibrations, against 10 heats measured on oxides' powders: 39% off on average (our mark is 25%), and 10 are too large in size; the changes between them are 59% off (mark 50%), and 26 of 33 go the right way. This missed our marks.", "r²SCAN+rVV10's adsorption energies of water and ammonia, with no vibrations, against 6 from thermal desorption off single faces of TiO2 and MgO: 24% off on average (our mark is 25%), and 5 are too large in size; the changes between them are 40% off (mark 50%), and 6 of 6 go the right way. This met our marks.", "r²SCAN+rVV10's surface energies with water, against 7 measured on powders: 62% off on average (our mark is 25%), and 0 are too large in size; the changes between them are 92% off (mark 50%), and 13 of 17 go the right way. This missed our marks.", "The crystals' ionisation energies in HSE06, one-shot or self-consistent, against 9 from photoemission on oxides and GaN: 7% off on average (our mark is 10%), and 3 are too large in size; the changes between them are 71% off (mark 50%), and 24 of 27 go the right way. This missed our marks.", "A search with twice the effort, from another seed, found a lower form, by over 0.02 J/m², in 3 of 34 films with an ending or moved ions that keep their phase. The largest gain was 0.09 J/m², or 8% of their mean surface energy.", "The records give the forms so found, but a film with no such start may have missed as much.", "With hydrogen on the faces, the levels depend on which of several nearly tied arrangements is lowest. In 33 of our first 94 watered films with several forms, those within 0.1 eV of each other differed by over 0.5 eV in the vacuum's step, and by up to 1.9 eV, or 30% of an ionisation energy.", "In PBEsol, Quantum ESPRESSO's energies for each area differ from VASP's by 1.1% on average, in 82 of our bare films.", "On average over the 319 of our bare ZrO2 films that had both, one-shot HSE06 differs from self-consistent HSE06 by 0.2% in the energy for each area, +0.05 eV (+0.6%) in the ionisation energy and +0.12 eV (+2.4%) in the gap."], "thickness_at_the_crystal's_density_nm": 1.42, "r²SCAN+rVV10_phase": "Of the 56 bonds that its middle has as cut, it has broken 0, and it has made 0 new. As vectors they lie 0.06 Å from the crystal's. The coordination there is 6.7. So it keeps its phase.", "energies": {"about": "The film's energy over that of its crystal and the gases, for the area of its two faces, so it's their mean. The cell takes up 2 H2O, as free molecules at 0 K.", "surface_energy_J_per_m2": {"r²SCAN+rVV10": 1.004, "r²SCAN": 0.825, "PBEsol": 0.774, "LDA": 0.877, "one-shot HSE06": 0.779, "spread_as_percent_of_the_main_value": 23}, "the_compound's_usual_phase": "monoclinic (P2₁/c)", "the_film's_energy_over_that_phase's_crystal_and_the_gases_meV_per_cation": {"r²SCAN+rVV10": 309.8, "r²SCAN": 254.3, "PBEsol": 238.6, "LDA": 270.4, "one-shot HSE06": 240.1}, "coverage": "2.02 × (H2O taken up) per nm²", "energy_of_the_change_from_the_bare_film_eV": {"for": "each (H2O taken up)", "r²SCAN+rVV10": -1.726, "r²SCAN": -1.591, "PBEsol": -1.57, "LDA": -1.981, "one-shot HSE06": -1.43, "methods_agree_on_the_sign": "yes"}}, "r²SCAN+rVV10_stress": {"about": "The film's stress beyond its crystal's, as the mean of its two faces. It's positive where a face would shrink, and x is along the cell's first axis.", "surface_stress_N_per_m": {"xx": 4.09, "yy": 1.22, "xy": -0.75}}, "levels_eV": {"the_top's_vacuum_over_the_bottom's": {"r²SCAN+rVV10": 0.0, "r²SCAN": 0.0, "PBEsol": 0.0, "LDA": 0.0}, "about_the_edges": "Against the vacuum beside each face. The film's own edges are its last filled and first empty levels, wherever in the film they lie. The crystal's edges are those of the bulk, placed by the mean potential at the middle layers' cations, so they leave out surface states and confinement.", "the_film's_own_edges": {"r²SCAN+rVV10": {"top": {"ionisation_energy": 7.02, "electron_affinity": 2.73}, "bottom": {"ionisation_energy": 7.02, "electron_affinity": 2.73}, "gap": 4.29}, "one-shot HSE06": {"top": {"ionisation_energy": 7.75, "electron_affinity": 2.28}, "bottom": {"ionisation_energy": 7.75, "electron_affinity": 2.28}, "gap": 5.47}}, "the_crystal's_edges": {"r²SCAN+rVV10": {"top": {"ionisation_energy": 7.06, "electron_affinity": 2.91}, "bottom": {"ionisation_energy": 7.06, "electron_affinity": 2.91}, "gap": 4.15}, "one-shot HSE06": {"top": {"ionisation_energy": 7.78, "electron_affinity": 2.47}, "bottom": {"ionisation_energy": 7.78, "electron_affinity": 2.47}, "gap": 5.31}}, "change_in_the_crystal's_ionisation_energy_from_the_bare_film_as_the_faces'_mean": {"r²SCAN+rVV10": -0.14, "one-shot HSE06": -0.15, "methods_agree_on_the_sign": "yes"}}, "r²SCAN+rVV10_structure": {"about": "Coordinations are Hoppe's effective ones, with their weighted bond lengths. An anion's charge is Bader's, with its hydrogens'. A face's anions are those down to 1.2 Å under its outer layer of cations.", "space_group_within_0.05_A": "P-1", "its_cut_leaves_two_like_faces": true, "the_crystal": {"coordination": 6.7, "bond_A": 2.143, "bader_charge_e": 2.67, "anions": ["4 O on 3 cations at 2.10 Å, -1.31 e", "4 O on 4 cations at 2.21 Å, -1.36 e"]}, "layers_of_cations_from_the_top": {"coordination": [5.9, 6.6, 6.7, 6.6, 5.9], "bond_A": [2.127, 2.137, 2.141, 2.137, 2.127], "bader_charge_e": [2.65, 2.67, 2.67, 2.67, 2.65]}, "spacings_between_them_A": [2.845, 2.848, 2.848, 2.845], "their_changes_from_the_crystal's_percent": [0.2, 0.3, 0.3, 0.3], "each_face's_anions_and_any_foreign_ones_inside": {"top": ["1 O on 2 cations at 2.03 Å, -1.28 e", "4 O on 3 cations at 2.15 Å, -1.33 e", "2 O on 4 cations at 2.21 Å, -1.35 e", "1 OH on 1 cation at 2.06 Å, -0.66 e", "1 OH on 2 cations at 2.13 Å, -0.68 e"], "bottom": ["1 O on 2 cations at 2.03 Å, -1.28 e", "4 O on 3 cations at 2.15 Å, -1.33 e", "2 O on 4 cations at 2.21 Å, -1.35 e", "1 OH on 1 cation at 2.06 Å, -0.66 e", "1 OH on 2 cations at 2.13 Å, -0.68 e"]}, "cell_A": [[7.328, 0.0, 0.0], [-3.15, 6.743, 0.0], [0.0, 0.0, 30.2]], "fractional_positions": {"H": "0.7683 0.3953 0.7684; 0.4863 0.3199 0.7395; 0.0800 0.8356 0.2605; 0.7979 0.7601 0.2316", "O": "0.7092 0.4539 0.7478; 0.3447 0.2497 0.7267; 0.9946 0.3375 0.7165; 0.5323 0.9738 0.7136; 0.9652 0.8573 0.7067; 0.1817 0.6730 0.6734; 0.5791 0.5424 0.6693; 0.1337 0.1679 0.6548; 0.7636 0.2707 0.6505; 0.7140 0.9154 0.6323; 0.3505 0.0038 0.6248; 0.9002 0.6526 0.6185; 0.3007 0.5010 0.6117; 0.5368 0.3341 0.5772; 0.9427 0.1835 0.5703; 0.4900 0.8274 0.5640; 0.1401 0.9271 0.5544; 0.0597 0.5632 0.5390; 0.7159 0.6691 0.5319; 0.2631 0.3177 0.5224; 0.6651 0.1631 0.5173; 0.9013 0.9924 0.4827; 0.3034 0.8379 0.4776; 0.8504 0.4864 0.4681; 0.5067 0.5923 0.4610; 0.4262 0.2284 0.4456; 0.0764 0.3282 0.4360; 0.6238 0.9720 0.4297; 0.0296 0.8215 0.4228; 0.2658 0.6546 0.3883; 0.6662 0.5029 0.3815; 0.2159 0.1518 0.3752; 0.8525 0.2402 0.3677; 0.8028 0.8848 0.3495; 0.4327 0.9877 0.3452; 0.9873 0.6131 0.3307; 0.3848 0.4826 0.3266; 0.6013 0.2982 0.2933; 0.0342 0.1818 0.2864; 0.5718 0.8182 0.2835; 0.2216 0.9058 0.2733; 0.8571 0.7015 0.2522", "Zr": "0.8127 0.0543 0.6918; 0.2725 0.9855 0.6912; 0.8575 0.5365 0.6882; 0.2729 0.4397 0.6828; 0.6268 0.6484 0.6015; 0.1819 0.7126 0.5966; 0.6589 0.1231 0.5921; 0.2155 0.1864 0.5871; 0.9860 0.3065 0.5039; 0.5517 0.3798 0.5033; 0.0147 0.7757 0.4967; 0.5804 0.8490 0.4962; 0.3509 0.9692 0.4130; 0.9075 0.0324 0.4079; 0.3845 0.4429 0.4034; 0.9396 0.5071 0.3985; 0.2935 0.7158 0.3172; 0.7090 0.6190 0.3118; 0.2940 0.1701 0.3088; 0.7537 0.1013 0.3082"}}, "run_times": ["a crystal's r²SCAN+rVV10 relaxation in VASP, with steps from PET-MAD (12 atoms): 274 s on 16 vCPUs (AMD EPYC).", "a search of the faces with the learned potential PET-MAD, 5 runs (60 to 66 atoms): 219 to 641 s each on 16 vCPUs (AMD EPYC, Intel Xeon).", "a film's r²SCAN+rVV10 relaxation in VASP, with steps from PET-MAD, 4 runs (60 to 66 atoms): 654 to 1,175 s each on 16 vCPUs (AMD EPYC, Intel Xeon).", "relaxations with the learned potential PET-MAD, 2 runs (60 to 66 atoms): 36 to 41 s each on 8 vCPUs (AMD EPYC).", "a film's single points in VASP, in r²SCAN+rVV10, r²SCAN, PBEsol and the LDA, with Bader's charges by critic2, 2 runs (60 to 66 atoms): 962 to 1,768 s each on 16 vCPUs (AMD EPYC, Intel Xeon).", "a film's one-shot HSE06 single point in VASP, after one in r²SCAN+rVV10 (66 atoms): 1,026 s on 32 vCPUs (AMD EPYC).", "a crystal's single points in VASP, in r²SCAN+rVV10, r²SCAN, PBEsol and the LDA, with Bader's charges by critic2 (12 atoms): 274 s on 8 vCPUs (AMD EPYC).", "a crystal's one-shot HSE06 single point in VASP, after one in r²SCAN+rVV10, 2 runs (12 atoms): 165 to 197 s each on 8 vCPUs (AMD EPYC, Intel Xeon).", "a crystal's single points in VASP, in r²SCAN+rVV10, r²SCAN, PBEsol and the LDA, with Bader's charges by critic2 (12 atoms): 179 s on 16 vCPUs (AMD EPYC).", "a film's one-shot HSE06 single point in VASP, after one in r²SCAN+rVV10 (60 atoms): 1,140 s on 16 vCPUs (AMD EPYC).", "a molecule's r²SCAN+rVV10 relaxation in VASP, and its single points in the other functionals (3 atoms): 457 s on 16 vCPUs (AMD EPYC)."]}